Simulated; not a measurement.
{"formula": "Na2MnRuO6", "space_group": "P2_1/c", "property": "Mössbauer parameters", "of": {"nucleus": "99Ru"}, "method": {"name": "r²SCAN", "program": "dft", "known_error": "In our tests its isomer shifts missed 11 measured ones by 0.06 mm/s on average, of a range of 1.9."}, "notes": ["The parameters are for atoms at rest. Velocities are for the γ ray of 89.4 keV. They are calculated without the U, on the structure and in the magnetic order that r²SCAN+U gave. The coupling is eQVzz, for the excited level's tabulated quadrupole moment Q of +231 mb (Stone, IAEA, INDC(NDS)-0833, 2021).", "The hyperfine field rests on the calculated magnetic order, leaves out its orbital and dipolar parts, which can be as large, and isn't given as a value. In our tests on two oxides, with parallel spins, it was 0.9 and 2.9 times the measured one.", "The isomer shift is against Ru metal, from the density at the nucleus by a straight line that is fitted to the measured shifts of 11 sites. Four of those are complex ions, which we calculated in salts of our own choice. We haven't compared this nucleus's calculated couplings with measured ones.", "The gradients are those of the magnetic state, whose order, uneven filling of the orbitals or slight distortion can give a site a gradient or an asymmetry that the structure's symmetry forbids.", "The gradient at Ru depends on how its open d shell is filled, which spin–orbit coupling, left out here, can change. In our tests on four salts of Fe with nearly degenerate d orbitals, the splittings were mostly 1.6 to 3 times too large.", "The remaining notes are on the crystal's structure and ground state.", "r²SCAN+U can choose the wrong magnetic order, or give one to a crystal that really has none."], "caution": "Some of these results are doubtful; see the notes after them.", "values": {"sites": {"Ru": {"isomer_shift_mm_per_s": 0.24, "quadrupole_coupling_mm_per_s": 0.08, "Vzz_1e21_V_per_m2": 1.07, "asymmetry": 0.29, "Vzz_axis": "at 46° to its shortest bond (to O)", "contact_hyperfine_field_T": null}}}, "structure": {"cell": {"a": 5.209, "b": 5.256, "c": 9.063, "beta": 125.09}, "sites": [["Na", "4e", 0.2559, 0.0356, 0.7494], ["Mn", "2a", 0, 0, 0], ["Ru", "2d", 0.5, 0, 0.5], ["O", "4e", 0.1787, 0.0114, 0.2486], ["O", "4e", 0.2408, 0.7095, 0.0351], ["O", "4e", 0.3277, 0.207, 0.0363]], "relaxed_in": "r²SCAN+U (U = 1.7 eV on Mn)", "starting_structure": "a calculated one from the Open Quantum Materials Database"}, "ground_state": {"method": "r²SCAN+U", "program": "dft", "energy_above_hull_meV_per_atom": 98, "magnetic_order": "ferrimagnetic"}, "notes_on_the_results": {"notes": ["At Ru, a coarser mesh of k-points changes the quadrupole coupling by 0.01 mm/s.", "At Ru the calculation gives a contact hyperfine field of +30.5 T, counted as positive along the crystal's net spin moment.", "By Löwdin's projections, Ru's d orbitals hold 5.95 electrons, and dxy + dx²−y² − (dxz + dyz)/2 − dz² is 0.00, with z along the axis of Vzz. These counts move charge from anions to cations, so they compare only between sites with like neighbours, and to about 0.03 electron. A positive imbalance makes Vzz more positive, but uneven p orbitals, which aren't counted, often outweigh it.", "The remaining notes are on the crystal's structure and ground state.", "The electrons with a U may settle in several states, and this is the lowest that a search found in this cell.", "The crystal comes out as a metal with its U, which suits insulators: a U favours moments, and an order of charges or orbitals that would open a gap can be missed.", "The ground state leaves out spin–orbit coupling, which is strong on Ru, and can change or remove the moments, and with them the order and any gap."]}, "run_times": {"this_property": ["r²SCAN single point (20 atoms, 48 k-points, spin-polarised): 45 s on 4 vCPUs (Intel Xeon).", "r²SCAN single point, 2 runs (20 atoms, 420 k-points, spin-polarised): 77 s to 2.0 min each on 16 vCPUs (Intel Xeon).", "r²SCAN single point with electric field gradients, 2 runs (20 atoms, spin-polarised): 81 s (420 k-points) and 2.3 min (864 k-points) on 16 vCPUs (Intel Xeon).", "Together these used 1.9 vCPU-hours."]}}